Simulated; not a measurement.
{"formula": "Ca2MgAu2Ga3", "space_group": "Cm", "property": "electric field gradients and quadrupole couplings", "method": {"name": "r²SCAN", "program": "dft", "known_error": "These runs use's own PAW data, which differ from the ground state's."}, "notes": ["The gradients are for atoms at rest. Vzz is the tensor's principal value of largest size. A coupling is the size of eQVzz/h, for the isotope's tabulated quadrupole moment Q (Stone, IAEA, INDC(NDS)-0833, 2021). A site's number counts its element's sites in the structure's order.", "Spin–orbit coupling is left out, which can move the gradients at and beside Au. In our tests it moved some heavy elements' by next to nothing, and Bi's in Bi₂Se₃ by over half."], "caution": "Some of these results are doubtful; see the notes after them.", "values": {"sites": {"Ca1": {"Vzz_1e21_V_per_m2": 2.68, "asymmetry": 0.43, "isotope": "43Ca", "quadrupole_coupling_size_MHz": 2.64, "highest_NQR_line_MHz": 0.555}, "Ca2": {"Vzz_1e21_V_per_m2": 2.09, "asymmetry": 0.9, "isotope": "43Ca", "quadrupole_coupling_size_MHz": 2.07, "highest_NQR_line_MHz": 0.404}, "Mg": {"Vzz_1e21_V_per_m2": -1.13, "asymmetry": 0.54, "isotope": "25Mg", "quadrupole_coupling_size_MHz": 5.41, "highest_NQR_line_MHz": 1.55}, "Au1": {"Vzz_1e21_V_per_m2": -10.9, "asymmetry": 0.57, "Vzz_axis": "along b", "isotope": "197Au", "quadrupole_coupling_size_MHz": 144, "highest_NQR_line_MHz": 75.9}, "Au2": {"Vzz_1e21_V_per_m2": 12.4, "asymmetry": 0.52, "Vzz_axis": "at 84° to its shortest bond (to Ga)", "isotope": "197Au", "quadrupole_coupling_size_MHz": 164, "highest_NQR_line_MHz": 85.5}, "Ga1": {"Vzz_1e21_V_per_m2": 4.66, "asymmetry": 0.77, "isotope": "69Ga", "quadrupole_coupling_size_MHz": 19.3, "highest_NQR_line_MHz": 10.6}, "Ga2": {"Vzz_1e21_V_per_m2": 4.34, "asymmetry": 0.41, "isotope": "69Ga", "quadrupole_coupling_size_MHz": 17.9, "highest_NQR_line_MHz": 9.22}, "Ga3": {"Vzz_1e21_V_per_m2": -1.73, "asymmetry": 0.5, "isotope": "69Ga", "quadrupole_coupling_size_MHz": 7.14, "highest_NQR_line_MHz": 3.72}}}, "structure": {"cell": {"a": 10.337, "b": 4.435, "c": 7.155, "beta": 92.19}, "sites": [["Ca", "2a", 0, 0, 0], ["Ca", "2a", 0.1573, 0, 0.5242], ["Mg", "2a", 0.4345, 0, 0.3197], ["Au", "2a", 0.2877, 0, -0.0012], ["Au", "2a", 0.8682, 0, 0.5328], ["Ga", "2a", 0.4484, 0, 0.7114], ["Ga", "2a", 0.7026, 0, 0.8282], ["Ga", "2a", 0.7175, 0, 0.2117]], "relaxed_in": "r²SCAN", "starting_structure": "a calculated one from the Open Quantum Materials Database"}, "ground_state": {"method": "r²SCAN", "program": "dft", "energy_above_hull_meV_per_atom": 55, "magnetic_order": "none"}, "notes_on_the_results": {"notes": ["By Löwdin's projections in the DFT code, Au1's d orbitals hold 9.58 electrons, and dxy + dx²−y² − (dxz + dyz)/2 − dz² is +0.03, with z along the axis of Vzz; Au2's d orbitals hold 9.61 electrons, and dxy + dx²−y² − (dxz + dyz)/2 − dz² is −0.01, with z along the axis of Vzz. These counts move charge from anions to cations, so they compare only between sites with like neighbours, and to about 0.03 electron. A positive imbalance makes Vzz more positive, but uneven p orbitals, which aren't counted, often outweigh it.", "The gradient at Au1 and Au2 is less sure than the known error says. Those of linear gold(I) were 11 to 38% too small, and those of square-planar gold(III) up to 1.9 mm/s off, most of all where the measured one is near zero.", "At Ca1, Ca2, Mg, Ga1, Ga2 and Ga3, a coarser mesh of k-points may change the gradient by up to a quarter, or by 0.04 × 10²¹ V/m² where it is small.", "Where the asymmetry is near 1, Vzz's sign and axis say little."]}, "run_times": {"this_property": ["r²SCAN single point with electric field gradients (8 atoms, 2,560 k-points): 60 s on 16 vCPUs (Intel Xeon).", "r²SCAN single point with electric field gradients on a coarser k-mesh as a check (8 atoms, 1,296 k-points): 2.9 min on 4 vCPUs (Intel Xeon).", "r²SCAN single point (8 atoms, 576 k-points): 16 s on 16 vCPUs (AMD EPYC).", "Together these used 32 vCPU-minutes."]}}